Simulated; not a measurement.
{"molecule": "ZrF4(CO)", "what": "How carbonyltetrafluorozirconium ionises, takes up an electron and breaks into ions, in the gas", "formula": "CF4OZr", "ligands": {"CO": "carbonyl"}, "about": "Each species is calculated as one molecule in vacuum, in its lowest form found. Molecules are chosen to fill series, and some have never been made.", "series": ["The ions of MF4(CO), in the gas", "The ions of Zr(CO)X4, in the gas", "The ions of ZrF4L (L neutral), in the gas", "Ions by the loss of F from MF4(CO), in the gas", "Ions by the loss of X from Zr(CO)X4, in the gas", "Ions by the loss of F from ZrF4L (L neutral), in the gas", "Ions by the loss of CO from MF4(CO), in the gas", "Ions by the loss of CO from Zr(CO)X4, in the gas", "Ions by the loss of L from ZrF4L (L neutral), in the gas"], "method": {"program": "PySCF 2.15.1, with density fitting. Our own code converges most of its orbitals, by direct minimisation, moves the atoms, and does some of its sums in a faster order.", "structures": "Relaxed in ωB97X-D3(BJ) and def2-TZVP (def2-SVP on C and H past 12 atoms), with core potentials beyond Kr, and with diffuse s and p functions for an anion. Differences of its forces gave the harmonic vibrations. Hirshfeld's charges and spins rest on spherical, spin-restricted Hartree–Fock atoms in their ground configurations, with fractional fillings.", "search": "A neutral's shapes, conformers and spins were searched with the learned potential OrbMol-v2, and then with DFT. Each ion was relaxed in its likely spins, first in def2-SVP, from the neutral's structure, from forms that the potential proposed and, with up to 8 atoms, from stretched and bent ones. It's the lowest form that any start reached, even if its bonds changed. Other isomers weren't searched for, and may lie lower. For ZrF3(CO)⁺, a low form with other bonds that the search had passed over was then tried in ωB97M-V. Whatever its spin, such a further form is given only if, with the shared terms, it's over 0.05 eV below the first in ωB97M-V, and below it in another functional too.", "energies": "Differences of single points on those structures, with all electrons and scalar relativity (X2C), in x2c-TZVPPall with diffuse s, p and d functions (on H, x2c-TZVPall with a diffuse s). Each electronic state is the lowest found in ωB97X-D3(BJ), and the other methods start from it. Open shells are unrestricted, and so is a singlet where that was found to lower it. The main method is ωB97M-V, whose VV10 term is added after convergence, and B2GP-PLYP is a double hybrid. Each species has the spin that is lowest in ωB97M-V, unless all three other functionals put another lower. PBE0, and r²SCAN more so, tend to spread a hole or an extra electron too widely, which makes such ions too stable. An anion counts only if it holds its electron, in ωB97M-V and at its own structure, since the energy of one that doesn't depends on the basis.", "CCSD(T)": "On BHandHLYP's determinant of the same state, in x2c-QZVPPall with diffuse s to f functions (on H, x2c-TZVPPall with diffuse s and p). The empty orbitals are cut to the natural ones with fillings over about 10⁻⁴, and MP2 adds the rest. The valence is correlated, with the outer core of groups 1 to 12 and the filled d shell of groups 13 and 14. It isn't extrapolated to a complete basis.", "shared_terms": "Every method's value includes the same spin–orbit shift, from two-component X2C with Boettger's screening, in a split-valence basis, with 30% exact and 70% non-collinear Slater exchange, whose spin part is scaled where a transition metal's spin would otherwise change. In tests that scaling itself lowered a state by up to 0.14 eV (2% of an ionisation energy), and which states had it isn't recorded. The shift can also miss much of a degenerate level's lowering, which matters most in small radicals of heavy metals. Adiabatic values and thresholds are for 0 K, with the same unscaled zero-point energies. Vertical ones have none. An affinity is positive where the anion lies below the neutral.", "neutrals_whose_search_was_refined_in_PBE0-D3(BJ)_in_dft": ["ZrF4(CO)", "ZrF4", "CO"]}, "checks_against_measurements": ["On 24 measured vertical ionisation energies of transition metals' compounds (d⁰ and d¹⁰ halides and oxides, metallocenes and two carbonyls), ωB97M-V is off by a mean of 0.22 eV (2.3%), which passes the limit of 5% that was set beforehand, as do its trends. It had no case like this one, so this counts as unchecked.", "On 23 measured adiabatic ionisation energies of transition metals' compounds (small oxides, carbonyls, Cp compounds and three monofluorides), ωB97M-V is off by a mean of 0.22 eV (2.9%), which passes the limit of 5% that was set beforehand, as do its trends. It had no case like this one, so this counts as unchecked.", "On 36 measured adiabatic electron affinities of transition metals' compounds (mostly oxides and carbonyls, with only two halides), ωB97M-V is off by a mean of 0.20 eV (9.8%), which passes the limit of 12% that was set beforehand, as do its trends. It had no case like this one, so this counts as unchecked.", "On 14 measured vertical detachment energies (two thirds of them of metal halides' closed-shell anions), ωB97M-V is off by a mean of 0.13 eV (2.7%), but that is too few to judge. It gave no value for 1 more. Its mean signed error is -2.0%, and its largest is 0.22 eV. Its differences between related molecules are 17% off, and 5 of the 5 that are clearly not zero have the right sign. The other methods' mean errors are PBE0-D3(BJ) 11.1% on 14, r²SCAN-D4 15.0% on 14, B2GP-PLYP-D3(BJ) 5.4% on 14, CCSD(T) 1.2% on 14.", "On 16 measured thresholds of dissociative ionisation (of halomethanes, three hydrides and three carbonyls), ωB97M-V is off by a mean of 0.25 eV (2.1%), which passes the limit of 3% that was set beforehand, as do its trends. It had no case like this one, so this counts as unchecked.", "Vertical affinities and the other thresholds have no check of their own."], "check_of_the_search": "120 of these molecules, of up to 25 atoms, were drawn at random and calculated again from other starts, with twice the search. Of 63 main-group ones, 59 kept their ionisation energies and adiabatic affinity within 0.05 eV (about 0.5% of an ionisation energy), and in 1 a value changed by over 0.2 eV or only one search found the ion. Of 57 with a transition metal, 54 kept their ionisation energies and adiabatic affinity within 0.05 eV (about 0.5% of an ionisation energy), and in none a value changed by over 0.2 eV or only one search found the ion.", "check_in_a_second_code": "Psi4 1.11 repeated ωB97M-V's single points for 56 small molecules drawn at random, from its own first guess and with no search for the electronic state. Of 99 adiabatic ionisation energies and affinities, 88 agree within 0.02 eV (about 0.2% of an ionisation energy, or 1% of an affinity), and 9 differ by over 0.1 eV. In 8 of those Psi4's total energies are the higher, as they would be if it stopped in a higher state. The median difference is 0.3 meV. ", "ionisation": {"vertical_ionisation_energy": {"eV": {"ωB97M-V": 14.14, "PBE0-D3(BJ)": 13.61, "r²SCAN-D4": 13.03, "B2GP-PLYP-D3(BJ)": 14.07, "CCSD(T)": 14.44}, "agreement": "They agree on its sign, and span 1.41 eV (10% of ωB97M-V's).", "of_which_eV": {"spin–orbit": 0.0}}, "adiabatic_ionisation_energy": {"the_ion_is": "rearranged", "eV": {"ωB97M-V": 12.25, "PBE0-D3(BJ)": 11.92, "r²SCAN-D4": 11.8, "B2GP-PLYP-D3(BJ)": 12.23, "CCSD(T)": 12.34}, "agreement": "They agree on its sign, and span 0.54 eV (4% of ωB97M-V's).", "of_which_eV": {"zero-point": -0.01, "spin–orbit": 0.0}}, "the_ion's_relaxation_from_the_neutral's_structure_in_ωB97M-V_eV": -1.88, "the_orbital_that_is_emptied_in_ωB97M-V": {"percent_on": {"F 2p": 70, "C 2s": 17, "C 2p": 8}, "rms_radius_Å": 2.0, "without_that_electron_it_is_a": "doublet"}, "notes": ["ZrF4(CO)⁺ has 1 stretched or broken Zr–C bond (3.63 Å). Without the long bond, its pieces are ZrF4 (Hirshfeld charge +0.59) and CO (Hirshfeld charge +0.41). They share the spin, and are closest at F and C (1.58 Å). DFT tends to favour such a sharing of the charge falsely.", "A spectrum is unlikely to show the adiabatic value, since that form is so unlike the neutral, and a barrier may lie between them.", "In the search's def2-SVP, the lowest form with the neutral's bonds is a doublet 0.8 eV higher, which may not be a minimum."]}, "attachment": {"adiabatic_electron_affinity": {"eV": {"ωB97M-V": 1.06, "PBE0-D3(BJ)": 1.28, "r²SCAN-D4": 1.34, "B2GP-PLYP-D3(BJ)": 1.08, "CCSD(T)": 1.0}, "agreement": "They agree on its sign, and span 0.34 eV (32% of ωB97M-V's).", "of_which_eV": {"zero-point": 0.03, "spin–orbit": 0.0}}, "anion's_vertical_detachment_energy": {"eV": {"ωB97M-V": 2.38, "PBE0-D3(BJ)": 2.56, "r²SCAN-D4": 2.49, "B2GP-PLYP-D3(BJ)": 2.29, "CCSD(T)": 2.24}, "agreement": "They agree on its sign, and span 0.32 eV (13% of ωB97M-V's).", "of_which_eV": {"spin–orbit": 0.0}}, "the_extra_electron's_orbital_in_the_relaxed_anion_in_ωB97M-V": {"percent_on": {"C 2p": 46, "O 2p": 22, "Zr 4d": 22, "F 2p": 5, "beyond the free atoms' filled and partly filled shells": 6}, "rms_radius_Å": 1.7, "without_that_electron_it_is_a": "singlet"}, "notes": ["At the neutral's structure, ZrF4(CO)⁻ isn't bound in these calculations, so no vertical affinity is given."]}, "breaking": {"a_threshold_is": "The least energy that an electron has to bring, for two parts at rest in their lowest forms. An ion can appear later than that, since no barrier or rate of breaking is calculated, and attachment happens only at the molecule's resonances, which aren't calculated either. A negative threshold means that the step gives out energy. To break a bond into neutrals or an ion pair, an electron usually has to excite the molecule first, which can take several eV more than the energy given. Only the breaks that are listed were calculated, and another, such as one within a ligand or the loss of H2 or HX, may need less.", "breaks": [{"parts": [{"species": "ZrF3(CO)", "name": "carbonyltrifluorozirconium", "spins": {"ZrF3(CO)": "doublet", "ZrF3(CO)⁺": "singlet", "ZrF3(CO)⁻": "triplet"}, "in_ωB97M-V_eV": {"adiabatic ionisation energy": 7.13, "adiabatic electron affinity": 1.59}}, {"species": "F", "name": "fluorine atom", "spins": {"F": "doublet", "F⁺": "triplet", "F⁻": "singlet"}, "in_ωB97M-V_eV": {"adiabatic ionisation energy": 17.43, "adiabatic electron affinity": 3.34}}], "thresholds": [{"bond dissociation energy at 0 K": "ZrF4(CO) → ZrF3(CO) + F", "eV": {"ωB97M-V": 6.51, "PBE0-D3(BJ)": 6.12, "r²SCAN-D4": 6.2, "B2GP-PLYP-D3(BJ)": 6.49, "CCSD(T)": 6.65}, "agreement": "They agree on its sign, and span 0.53 eV (8% of ωB97M-V's).", "of_which_eV": {"zero-point": -0.07, "spin–orbit": -0.01}}, {"dissociative ionisation": "e⁻ + ZrF4(CO) → ZrF3(CO)⁺ + F + 2 e⁻", "eV": {"ωB97M-V": 13.64, "PBE0-D3(BJ)": 13.48, "r²SCAN-D4": 13.59, "B2GP-PLYP-D3(BJ)": 13.6, "CCSD(T)": 13.67}, "agreement": "They agree on its sign, and span 0.19 eV (1% of ωB97M-V's).", "of_which_eV": {"zero-point": -0.04, "spin–orbit": 0.0}, "dissociation_energy_of_ZrF4(CO)⁺_into_these_in_ωB97M-V_eV": 1.38}, {"dissociative ionisation": "e⁻ + ZrF4(CO) → ZrF3(CO) + F⁺ + 2 e⁻", "eV": {"ωB97M-V": 23.94, "PBE0-D3(BJ)": 23.55, "r²SCAN-D4": 23.72, "B2GP-PLYP-D3(BJ)": 23.86, "CCSD(T)": 23.98}, "agreement": "They agree on its sign, and span 0.43 eV (2% of ωB97M-V's).", "of_which_eV": {"zero-point": -0.07, "spin–orbit": 0.0}, "dissociation_energy_of_ZrF4(CO)⁺_into_these_in_ωB97M-V_eV": 11.69}, {"dissociative attachment": "e⁻ + ZrF4(CO) → ZrF3(CO)⁻ + F", "eV": {"ωB97M-V": 4.92, "PBE0-D3(BJ)": 4.4, "r²SCAN-D4": 4.47, "B2GP-PLYP-D3(BJ)": 4.87, "CCSD(T)": 5.01}, "agreement": "They agree on its sign, and span 0.61 eV (12% of ωB97M-V's).", "of_which_eV": {"zero-point": -0.08, "spin–orbit": 0.0}, "dissociation_energy_of_ZrF4(CO)⁻_into_these_in_ωB97M-V_eV": 5.99}, {"dissociative attachment": "e⁻ + ZrF4(CO) → ZrF3(CO) + F⁻", "eV": {"ωB97M-V": 3.17, "PBE0-D3(BJ)": 2.9, "r²SCAN-D4": 2.91, "B2GP-PLYP-D3(BJ)": 3.14, "CCSD(T)": 3.31}, "agreement": "They agree on its sign, and span 0.41 eV (13% of ωB97M-V's).", "of_which_eV": {"zero-point": -0.07, "spin–orbit": 0.0}, "dissociation_energy_of_ZrF4(CO)⁻_into_these_in_ωB97M-V_eV": 4.24}, {"ion pair": "e⁻ + ZrF4(CO) → ZrF3(CO)⁺ + F⁻ + e⁻", "eV": {"ωB97M-V": 10.3, "PBE0-D3(BJ)": 10.26, "r²SCAN-D4": 10.31, "B2GP-PLYP-D3(BJ)": 10.25, "CCSD(T)": 10.33}, "agreement": "They agree on its sign, and span 0.08 eV (1% of ωB97M-V's).", "of_which_eV": {"zero-point": -0.04, "spin–orbit": 0.0}}]}, {"parts": [{"species": "ZrF4", "name": "zirconium tetrafluoride", "spins": {"ZrF4": "singlet", "ZrF4⁺": "doublet", "ZrF4⁻": "doublet"}, "in_ωB97M-V_eV": {"adiabatic ionisation energy": 13.81, "adiabatic electron affinity": 0.55}}, {"species": "CO", "name": "carbon monoxide", "spins": {"CO": "singlet", "CO⁺": "doublet"}, "in_ωB97M-V_eV": {"adiabatic ionisation energy": 14.21}, "notes": ["No form of CO⁻ was found that holds its electron and lies less than 1 eV above CO, in ωB97X-D3(BJ) and without zero-point energy."]}], "thresholds": [{"bond dissociation energy at 0 K": "ZrF4(CO) → ZrF4 + CO", "eV": {"ωB97M-V": 0.27, "PBE0-D3(BJ)": 0.27, "r²SCAN-D4": 0.29, "B2GP-PLYP-D3(BJ)": 0.32, "CCSD(T)": 0.28}, "agreement": "They agree on its sign, and span 0.05 eV (19% of ωB97M-V's).", "of_which_eV": {"zero-point": -0.05, "spin–orbit": 0.0}}, {"dissociative ionisation": "e⁻ + ZrF4(CO) → ZrF4⁺ + CO + 2 e⁻", "eV": {"ωB97M-V": 14.08, "PBE0-D3(BJ)": 13.92, "r²SCAN-D4": 13.75, "B2GP-PLYP-D3(BJ)": 14.35, "CCSD(T)": 14.41}, "agreement": "They agree on its sign, and span 0.66 eV (5% of ωB97M-V's).", "of_which_eV": {"zero-point": -0.07, "spin–orbit": 0.0}, "dissociation_energy_of_ZrF4(CO)⁺_into_these_in_ωB97M-V_eV": 1.83}, {"dissociative ionisation": "e⁻ + ZrF4(CO) → ZrF4 + CO⁺ + 2 e⁻", "eV": {"ωB97M-V": 14.49, "PBE0-D3(BJ)": 14.25, "r²SCAN-D4": 14.12, "B2GP-PLYP-D3(BJ)": 14.34, "CCSD(T)": 14.28}, "agreement": "They agree on its sign, and span 0.37 eV (3% of ωB97M-V's).", "of_which_eV": {"zero-point": -0.04, "spin–orbit": 0.0}, "dissociation_energy_of_ZrF4(CO)⁺_into_these_in_ωB97M-V_eV": 2.23}, {"dissociative attachment": "e⁻ + ZrF4(CO) → ZrF4⁻ + CO", "eV": {"ωB97M-V": -0.28, "PBE0-D3(BJ)": -0.28, "r²SCAN-D4": -0.29, "B2GP-PLYP-D3(BJ)": -0.24, "CCSD(T)": -0.27}, "agreement": "They agree on its sign, and span 0.05 eV (18% of ωB97M-V's).", "of_which_eV": {"zero-point": -0.09, "spin–orbit": 0.0}, "dissociation_energy_of_ZrF4(CO)⁻_into_these_in_ωB97M-V_eV": 0.79}, {"ion pair": "e⁻ + ZrF4(CO) → ZrF4⁻ + CO⁺ + e⁻", "eV": {"ωB97M-V": 13.93, "PBE0-D3(BJ)": 13.69, "r²SCAN-D4": 13.55, "B2GP-PLYP-D3(BJ)": 13.79, "CCSD(T)": 13.73}, "agreement": "They agree on its sign, and span 0.38 eV (3% of ωB97M-V's).", "of_which_eV": {"zero-point": -0.09, "spin–orbit": 0.0}}]}], "notes": ["In ωB97M-V the lowest dissociative ionisation here is e⁻ + ZrF4(CO) → ZrF3(CO)⁺ + F + 2 e⁻, at 13.64 eV. It's the lowest in the other methods too.", "In ωB97M-V the lowest dissociative attachment here is e⁻ + ZrF4(CO) → ZrF4⁻ + CO, at -0.28 eV. It's the lowest in the other methods too."]}, "structures": [{"species": "ZrF4(CO)", "spin": "singlet", "in_ωB97X-D3(BJ)": {"parts": [{"part": "Zr", "count": 1, "Hirshfeld_charge_e": 0.93}, {"part": "F", "count": 3, "distances_Å": {"Zr–F": 1.912}, "Hirshfeld_charge_e": -0.27}, {"part": "F", "count": 1, "distances_Å": {"Zr–F": 1.9}, "Hirshfeld_charge_e": -0.27}, {"part": "CO", "count": 1, "distances_Å": {"Zr–C": 2.724}, "Hirshfeld_charge_e": 0.16}], "angles_degrees": {"C–Zr–F": [76, 180], "F–Zr–F": [104, 114, 115]}, "zero_point_energy_eV": 0.409, "harmonic_wavenumbers_cm⁻¹": "58 58 134 144 147 183 185 197 269 269 649 664 665 673 2301", "atoms_Å": "Zr 0.000 0.000 0.000; F -1.195 -1.452 -0.345; F 1.841 -0.502 0.120; F -0.084 1.042 -1.586; F -0.585 1.203 1.366; C 0.109 -1.495 2.275; O 0.144 -2.111 3.209"}}, {"species": "ZrF4(CO)⁺", "spin": "doublet", "⟨S²⟩_in_ωB97M-V": 0.76, "starts_relaxed": {"by the learned potential": 20, "by DFT": 9}, "in_ωB97X-D3(BJ)": {"parts": [{"part": "Zr", "count": 1, "Hirshfeld_charge_e": 1.23, "Hirshfeld_spin": 0.02}, {"part": "F", "count": 3, "distances_Å": {"Zr–F": 1.857}, "Hirshfeld_charge_e": -0.2, "Hirshfeld_spin": 0.0}, {"part": "F", "count": 1, "distances_Å": {"Zr–F": 2.173}, "Hirshfeld_charge_e": -0.03, "Hirshfeld_spin": 0.23}, {"part": "CO", "count": 1, "distances_Å": {"Zr–C": 3.634}, "Hirshfeld_charge_e": 0.41, "Hirshfeld_spin": 0.75}], "angles_degrees": {"C–Zr–F": [12, 94, 105, 120], "F–Zr–F": [104, 107, 109, 112]}, "zero_point_energy_eV": 0.399, "harmonic_wavenumbers_cm⁻¹": "12i 32 35 106 113 130 176 178 235 385 640 738 745 748 2169", "atoms_Å": "Zr 0.000 0.000 0.000; F -1.551 -0.978 -0.291; F 1.307 -1.250 1.205; F 0.878 0.425 -1.578; F -0.307 1.491 1.064; C 1.771 -1.817 2.602; O 2.650 -2.502 2.771"}}, {"species": "ZrF4(CO)⁻", "spin": "doublet", "⟨S²⟩_in_ωB97M-V": 0.75, "starts_relaxed": {"by the learned potential": 20, "by DFT": 9}, "in_ωB97X-D3(BJ)": {"parts": [{"part": "Zr", "count": 1, "Hirshfeld_charge_e": 0.66, "Hirshfeld_spin": 0.28}, {"part": "F", "count": 2, "distances_Å": {"Zr–F": 1.979}, "Hirshfeld_charge_e": -0.34, "Hirshfeld_spin": 0.01}, {"part": "F", "count": 2, "distances_Å": {"Zr–F": 1.966}, "Hirshfeld_charge_e": -0.34, "Hirshfeld_spin": 0.01}, {"part": "CO", "count": 1, "distances_Å": {"Zr–C": 2.263}, "Hirshfeld_charge_e": -0.32, "Hirshfeld_spin": 0.67}], "angles_degrees": {"C–Zr–F": [81, 114, 135], "F–Zr–F": [93, 98, 111, 160]}, "zero_point_energy_eV": 0.382, "harmonic_wavenumbers_cm⁻¹": "26 102 129 151 177 183 207 211 374 382 540 564 580 583 1957", "atoms_Å": "Zr 0.000 0.000 0.000; F -1.438 -1.260 -0.513; F 1.711 0.679 0.726; F 0.590 0.232 -1.861; F -1.138 1.485 0.579; C 0.340 -1.577 1.588; O 0.624 -2.488 2.267"}}], "run_times": ["ωB97X-D3(BJ) relaxations of a neutral species, with its vibrations, and its single points in four functionals and with spin–orbit coupling, and its ions at that structure, its Hartree–Fock orbitals and its dipole in small fields, in PySCF (7 atoms): 556 s on 8 vCPUs (AMD EPYC).", "CCSD(T) in a quadruple-zeta basis, in PySCF, 5 runs (7 atoms): 281 to 2,033 s each on 32 vCPUs (AMD EPYC, Intel Xeon).", "search over the ions' shapes, conformers and spins, with the learned potential OrbMol-v2, 3 runs (5 to 7 atoms): 17 to 34 s each on 4 vCPUs (AMD EPYC, Intel Xeon).", "ωB97X-D3(BJ) relaxations of a cation, with its vibrations, and its single points in four functionals and with spin–orbit coupling, in PySCF (7 atoms): 928 s on 8 vCPUs (AMD EPYC).", "ωB97X-D3(BJ) relaxations of an anion, with its vibrations, and its single points in four functionals and with spin–orbit coupling, in PySCF (7 atoms): 1,202 s on 8 vCPUs (AMD EPYC).", "search over shapes, conformers and spins, with the learned potential OrbMol-v2 (6 atoms): 23 s on 4 vCPUs (AMD EPYC).", "ωB97X-D3(BJ) relaxations of a neutral species, with its vibrations, and its single points in four functionals and with spin–orbit coupling, and its ions at that structure, its Hartree–Fock orbitals and its dipole in small fields, in PySCF, 4 runs (1 to 6 atoms): 14 to 895 s each on 4 vCPUs (AMD EPYC).", "CCSD(T) in a quadruple-zeta basis, in PySCF, 11 runs (5 to 6 atoms): 117 to 1,794 s each on 16 vCPUs (AMD EPYC, Intel Xeon).", "ωB97X-D3(BJ) relaxations of a cation, with its vibrations, and its single points in four functionals and with spin–orbit coupling, in PySCF, 4 runs (1 to 6 atoms): 10 to 886 s each on 4 vCPUs (AMD EPYC).", "ωB97X-D3(BJ) relaxations of an anion, with its vibrations, and its single points in four functionals and with spin–orbit coupling, in PySCF, 3 runs (1 to 6 atoms): 13 to 1,120 s each on 4 vCPUs (AMD EPYC).", "ωB97X-D3(BJ) relaxations of a cation, with a single point in ωB97M-V, in PySCF (6 atoms): 46 s on 4 vCPUs (AMD EPYC).", "CCSD(T) in a quadruple-zeta basis, in PySCF, 5 runs (1 to 2 atoms): 7 to 11 s each on 4 vCPUs (AMD EPYC).", "ωB97X-D3(BJ) relaxations of an anion, in PySCF (2 atoms): 14 s on 4 vCPUs (AMD EPYC)."]}